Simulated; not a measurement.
{"formula": "Ni3Ge", "space_group": "Pm-3m", "property": "core-level shift in X-ray photoemission", "of": {"line": "Ge 3d", "reference": "germanium, in space group 227"}, "method": {"name": "r²SCAN without spin–orbit coupling, with a core electron lifted to the Fermi level on one atom in a supercell of 64 atoms, and the valence electrons relaxed (ΔSCF). Our own script subtracts the reference crystal's result", "program": "VASP 6.6.1, with our DFT code and pydefect 0.10.1 for a charged supercell's images", "known_error": "In our tests on 43 lines of metals it missed the measured shifts by 0.3 eV on average, and Pd's and Pt's in intermetallics were about 0.6 too high."}, "notes": ["The reference is counted from its valence band's top, so the shift is higher than it would be from its Fermi level, by up to its gap. The reference's hole is corrected for its periodic images, and that is subtracted with it.", "A positive shift is a higher binding energy than the reference's. The initial-state part is from the level's depth in the ground state, and the screening part is positive where the hole is screened less well than in the reference. Satellites, vibrations and surfaces are left out.", "The level's depth is from the crystal's own cell, and the screening part from two runs of the supercell with the same settings, with the hole and without. There the hole's atom is a species of its own, and the others may have softer PAW files.", "The reference was calculated at its measured structure."], "caution": "The crystal's structure or ground state is in some doubt; see the notes after the results.", "structure": {"cell": {"a": 3.533}, "sites": [["Ni", "3c", 0, 0.5, 0.5], ["Ge", "1a", 0, 0, 0]], "relaxed_in": "r²SCAN", "starting_structure": "a calculated one from the Materials Project"}, "values": {"binding_energy_from_the_fermi_level_eV": 29.05, "binding_energy_shift_eV": -0.31, "initial_state_part_eV": -0.02, "screening_part_eV": -0.3, "counted_from": "the Fermi level", "reference_counted_from": "the valence band's top"}, "ground_state": {"method": "r²SCAN", "program": "our DFT code", "energy_above_hull_meV_per_atom": 0, "magnetic_order": "none"}, "notes_on_the_results": {"notes": ["The remaining notes are on the crystal's structure and ground state.", "Learned potentials relaxed some other structures of this formula and put them higher, and DFT didn't calculate them, so one may still be lower."]}, "run_times": {"this_property": ["Our DFT code, r²SCAN DFPT permittivity and Born charges with their ground state (2 atoms, 9×9×9 k-mesh, 9×9×9 k-mesh for the density and further k-points of its own for the field's response): 6 s on 4 vCPUs (AMD EPYC).", "pydefect, image-charge correction: 3 s on 4 vCPUs (AMD EPYC).", "Its runs, timed or not, include those on its reference."]}}